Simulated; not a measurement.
{"formula": "CsRb2SbCl6", "space_group": "R3", "property": "electric field gradients and quadrupole couplings", "method": {"name": "r²SCAN+rVV10", "program": "dft", "known_error": "In our tests on 74 crystals, 83 quadrupole couplings of various elements lay typically 10% from the measured ones, and within 25% four times in five, though small ones can be far off."}, "notes": ["The gradients are for atoms at rest. Vzz is the tensor's principal value of largest size. A coupling is the size of eQVzz/h, for the isotope's tabulated quadrupole moment Q (Stone, IAEA, INDC(NDS)-0833, 2021). A site's number counts its element's sites in the structure's order.", "Spin–orbit coupling is left out, which can move the gradients at and beside Sb. In our tests it moved some heavy elements' by next to nothing, and Bi's in Bi₂Se₃ by over half.", "The remaining notes are on the crystal's structure and ground state.", "The gap of a halide in r²SCAN+rVV10 is typically 25 to 35% too narrow, by our tests.", "With spin–orbit coupling a gap in r²SCAN+rVV10 is usually too narrow, so it needn't be nearer the real one than the gap without."], "structure": {"cell": {"a": 8.091, "c": 19.445}, "sites": [["Cs", "3a", 0, 0, 0], ["Rb", "3a", 0, 0, 0.2185], ["Rb", "3a", 0, 0, 0.7338], ["Sb", "3a", 0, 0, 0.5137], ["Cl", "9b", 0.0084, 0.7518, 0.5968], ["Cl", "9b", 0.0624, 0.3536, 0.1111]], "relaxed_in": "r²SCAN+rVV10", "starting_structure": "a calculated one from the Alexandria database"}, "values": {"sites": {"Cs": {"Vzz_1e21_V_per_m2": 3.81, "asymmetry": 0.0, "isotope": "133Cs", "quadrupole_coupling_size_MHz": 0.316, "highest_NQR_line_MHz": 0.068}, "Rb1": {"Vzz_1e21_V_per_m2": 3.66, "asymmetry": 0.0, "isotope": "87Rb", "quadrupole_coupling_size_MHz": 11.8, "highest_NQR_line_MHz": 5.91}, "Rb2": {"Vzz_1e21_V_per_m2": 1.69, "asymmetry": 0.0, "isotope": "87Rb", "quadrupole_coupling_size_MHz": 5.46, "highest_NQR_line_MHz": 2.73}, "Sb": {"Vzz_1e21_V_per_m2": -1.73, "asymmetry": 0.0, "isotope": "121Sb", "quadrupole_coupling_size_MHz": 22.7, "highest_NQR_line_MHz": 6.8}, "Cl1": {"Vzz_1e21_V_per_m2": 12.0, "asymmetry": 0.08, "Vzz_axis": "towards a neighbouring Sb", "isotope": "35Cl", "quadrupole_coupling_size_MHz": 23.7, "highest_NQR_line_MHz": 11.9}, "Cl2": {"Vzz_1e21_V_per_m2": 8.53, "asymmetry": 0.05, "Vzz_axis": "towards a neighbouring Sb", "isotope": "35Cl", "quadrupole_coupling_size_MHz": 16.9, "highest_NQR_line_MHz": 8.43}}}, "ground_state": {"method": "r²SCAN+rVV10", "program": "dft", "energy_above_hull_meV_per_atom": 61, "magnetic_order": "none"}, "notes_on_the_results": {"notes": ["By Löwdin's projections, Cl1's p orbital along the axis of Vzz holds 1.68 electrons, and the two across it 1.93 each on average; Cl2's p orbital along the axis of Vzz holds 1.73 electrons, and the two across it 1.93 each on average. These counts move charge from anions to cations, so they compare only between sites with like neighbours, and to about 0.03 electron. In our tests such counts followed large changes of a gradient, but not always those of about 10%."]}, "run_times": {"this_property": ["r²SCAN+rVV10 single point with electric field gradients (10 atoms, 5×5×5 k-mesh): 34 s on 4 vCPUs (Intel Xeon).", "r²SCAN+rVV10 single point (10 atoms, 5×5×5 k-mesh): 45 s on 4 vCPUs (Intel Xeon).", "Together these used 5.3 vCPU-minutes."]}}